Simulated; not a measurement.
{"formula": "VRhPt", "space_group": "Cmcm", "property": "Bader charges", "method": {"name": "r²SCAN, with Bader's analysis of the density", "program": "our DFT code", "known_error": "In our tests on over 100 crystals, our DFT code's and VASP's mean charges of an element differed by 0.01 e in the median, and by about 0.3 e at most, in perchlorates, where our DFT code's match a calculation with all the electrons."}, "notes": ["A Bader charge is not an oxidation state: in a salt it's usually smaller, and in an alloy it also counts how the atoms share the space.", "Our own script averages the atoms' charges, and gives any maximum of the density on a bond between two like atoms of a non-metal or metalloid to those atoms.", "Electrons between the atoms, as in an electride, count as an atom's unless the density has a maximum there.", "The values leave out spin–orbit coupling."], "values": {"mean_charges_e": {"V": 1.25, "Rh": -0.39, "Pt": -0.86}, "mean_basin_volumes_Å3": {"V": 9.2, "Rh": 14.8, "Pt": 17.6}}, "structure": {"cell": {"a": 2.721, "b": 14.013, "c": 4.368}, "sites": [["V", "4c", 0, 0.1142, 0.25], ["Rh", "4c", 0, 0.7702, 0.25], ["Pt", "4c", 0, 0.4431, 0.25]], "relaxed_in": "r²SCAN", "starting_structure": "a calculated one from the Alexandria database"}, "ground_state": {"method": "r²SCAN", "program": "our DFT code", "energy_above_hull_meV_per_atom": 14, "magnetic_order": "none"}, "run_times": {"this_property": ["Our DFT code, r²SCAN single point with Bader charges (6 atoms, 1,080 k-points): 23 s on 4 vCPUs (AMD EPYC)."]}}